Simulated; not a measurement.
{"series": "Core levels of the products of the adsorption of the hydrogen halides on amorphous Al₂O₃ with 7.2 OH per nm²", "what_changes": "the halogen", "about": "These values are gathered from the members' own records, and the series may have further members that aren't given here. A pair of members is compared in the methods that have both. The methods disagree on it if two put it in opposite orders, each by more than any stated margin, and it's otherwise too close to tell if one is within that margin. Signs are counted likewise. A percentage is null where the mean size is within the margin. Agreement between methods doesn't show that they're right.", "quantities": [{"quantity": "shift of the named atom's line from the free molecule's, in eV", "methods_and_checks": ["Plane-wave PAW DFT in VASP 6.6.1, as the difference of total energies with and without a core hole, corrected on a surface for the hole's periodic images. Each functional takes the same structure, which r²SCAN+rVV10 in our DFT code relaxed, mostly from a learned potential's proposal. Each element's binding energies are tied to one measured line, so the functionals' agreement on their size shows little, and it's their changes between members that test them. The runs have a frozen core, and on our test molecules r²SCAN's 2p shifts of Al, Si, P and S were on average 6 to 7% larger than all-electron PySCF's, by up to 0.6 eV, and some metals' were off by as large a share or more. A small shift whose initial- and final-state parts nearly cancel can be off by a larger one. A member with unlike atoms of an element gives the sort that its note names. Unless the quantity names an element, that atom can be of another element from one member to the next, as the one that binds comes first. Outside metals each face has its own zero, its vacuum level, so a change of binding energy between faces includes that of their potentials, and spectra wouldn't show it as it stands. Members can differ in their site and coverage, and their own records have the known errors."], "members": [{"member": "HF", "note": "1s of F, bonded to Al of the surface; counted from free HF's F bonded to H; its sort is unchecked against measurements", "r²SCAN": -4.39, "HSE06": -4.45, "PBEsol": -4.41}, {"member": "HCl", "note": "2p3/2 of Cl, bonded to Al of the surface; counted from free HCl's Cl bonded to H; its sort is unchecked against measurements", "r²SCAN": -3.29, "HSE06": -3.29, "PBEsol": -3.32}, {"member": "HBr", "note": "3d5/2 of Br (which has no bond to the surface); counted from free HBr's Br bonded to H; its sort is unchecked against measurements", "r²SCAN": -3.85, "HSE06": -3.89, "PBEsol": -3.79}, {"member": "HI", "note": "3d5/2 of I (which has no bond to the surface); counted from free HI's I bonded to H; its sort is unchecked against measurements", "r²SCAN": -3.56, "HSE06": -3.59, "PBEsol": -3.49}], "agreement": {"margin": 0.1, "all methods": {"on_each_member's_sign": {"agree": 4, "disagree": 0}, "on_each_pair's_order": {"agree": 6, "disagree": 0}}, "HSE06 against r²SCAN": {"on_each_member's_sign": {"agree": 4, "disagree": 0}, "on_each_pair's_order": {"agree": 6, "disagree": 0}, "mean_difference": -0.0325, "mean_absolute_difference_as_percent_of_the_mean_size": 0.9, "mean_absolute_difference_in_changes_between_members_as_percent_of_their_mean_size": 5.3}, "PBEsol against r²SCAN": {"on_each_member's_sign": {"agree": 4, "disagree": 0}, "on_each_pair's_order": {"agree": 6, "disagree": 0}, "mean_difference": 0.02, "mean_absolute_difference_as_percent_of_the_mean_size": 1.2, "mean_absolute_difference_in_changes_between_members_as_percent_of_their_mean_size": 10.6}}}, {"quantity": "shift from the substrate's own line, of a surface atom that the species has changed, in eV", "methods_and_checks": ["Plane-wave PAW DFT in VASP 6.6.1, as the difference of total energies with and without a core hole, corrected on a surface for the hole's periodic images. Each functional takes the same structure, which r²SCAN+rVV10 in our DFT code relaxed, mostly from a learned potential's proposal. Each element's binding energies are tied to one measured line, so the functionals' agreement on their size shows little, and it's their changes between members that test them. The runs have a frozen core, and on our test molecules r²SCAN's 2p shifts of Al, Si, P and S were on average 6 to 7% larger than all-electron PySCF's, by up to 0.6 eV, and some metals' were off by as large a share or more. A small shift whose initial- and final-state parts nearly cancel can be off by a larger one. A member with unlike atoms of an element gives the sort that its note names. Unless the quantity names an element, that atom can be of another element from one member to the next, as the one that binds comes first. Outside metals each face has its own zero, its vacuum level, so a change of binding energy between faces includes that of their potentials, and spectra wouldn't show it as it stands. Members can differ in their site and coverage, and their own records have the known errors."], "members": [{"member": "HF", "note": "2p3/2 of surface Al bonded to 4 O, and to F of the species; its sort is unchecked against measurements", "r²SCAN": 0.79, "HSE06": 0.83, "PBEsol": 0.77}, {"member": "HCl", "note": "2p3/2 of surface Al bonded to 4 O, and to Cl of the species; its sort is unchecked against measurements", "r²SCAN": 0.74, "HSE06": 0.75, "PBEsol": 0.71}, {"member": "HBr", "note": "1s of surface O bonded to 2 H and Al; its sort is unchecked against measurements", "r²SCAN": 3.43, "HSE06": 3.45, "PBEsol": 3.28}, {"member": "HI", "note": "1s of surface O bonded to 2 H and Al; its sort is unchecked against measurements", "r²SCAN": 3.39, "HSE06": 3.43, "PBEsol": 3.25}], "agreement": {"margin": 0.1, "all methods": {"on_each_member's_sign": {"agree": 4, "disagree": 0}, "on_each_pair's_order": {"agree": 4, "disagree": 0, "too_close_to_tell": 2}}, "HSE06 against r²SCAN": {"on_each_member's_sign": {"agree": 4, "disagree": 0}, "on_each_pair's_order": {"agree": 4, "disagree": 0, "too_close_to_tell": 2}, "mean_difference": 0.0275, "mean_absolute_difference_as_percent_of_the_mean_size": 1.3, "mean_absolute_difference_in_changes_between_members_as_percent_of_their_mean_size": 1.0}, "PBEsol against r²SCAN": {"on_each_member's_sign": {"agree": 4, "disagree": 0}, "on_each_pair's_order": {"agree": 4, "disagree": 0, "too_close_to_tell": 2}, "mean_difference": -0.085, "mean_absolute_difference_as_percent_of_the_mean_size": 4.1, "mean_absolute_difference_in_changes_between_members_as_percent_of_their_mean_size": 4.7}}}]}